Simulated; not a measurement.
{"formula": "LiMg4Ru2H13", "space_group": "P6_3/mmc", "property": "surface energy and band edges", "of": {"face": "(1 0 -1 0)", "termination": "half a plane of Mg4H6, with 4 H at 0.67 Å beneath it as cut"}, "method": {"name": "r²SCAN on a slab, with HSE06 for the band edges that are marked so", "program": "dft", "known_error": "In our tests on ten faces, ionisation energies were on average 0.4 eV off in HSE06 and 0.8 in r²SCAN, and up to 1.1 and 1.7 too low (MgO), and seven faces' affinities 0.3 and 0.4 eV off on average, and up to 0.9 and 1.2; the surface energy is untested."}, "notes": ["The band edges are the crystal's own, and leave out the face's states in the gap.", "The cut leaves half of one plane on each side, and a face that ends in a whole plane can have very different values.", "The cut breaks 28.1 Mg–H (2.23 to 2.38 Å) bonds per nm², for the two new faces together.", "The slab is bare and stoichiometric. A learned potential (PET-OMat) chose its cut and starting positions, from which r²SCAN relaxed it, with its middle held. A reconstruction may have been missed.", "The remaining notes are on the crystal's structure and ground state.", "The gap in r²SCAN is typically 20 to 30% too narrow, by our tests."], "structure": {"cell": {"a": 4.673, "c": 18.259}, "sites": [["Li", "2c", "1/3", "2/3", 0.25], ["Mg", "4e", 0, 0, 0.149], ["Mg", "4f", "1/3", "2/3", 0.5526], ["Ru", "4f", "1/3", "2/3", 0.1044], ["H", "2b", 0, 0, 0.25], ["H", "12k", 0.1653, 0.3306, 0.0515], ["H", "12k", 0.5007, 1.0014, 0.6596]], "relaxed_in": "r²SCAN", "starting_structure": "a calculated one from the Materials Cloud three-dimensional crystals database, as copied in the data set Massive Atomic Diversity", "slab": {"atoms": 200, "thickness_A": 20.2, "surface_cell": {"a": 4.67, "b": 18.26, "gamma": 90.0}}}, "values": {"surface_energy_J_per_m2": 0.52, "ionisation_energy_eV": 5.32, "electron_affinity_eV": 1.82, "ionisation_energy_hse06_eV": 6.0, "electron_affinity_hse06_eV": 1.47, "gap_at_face_eV": 3.19, "filled_surface_states_above_valence_top_eV": 0.14, "empty_surface_states_below_conduction_bottom_eV": 0.17, "tensile_surface_stress_averaged_over_directions_N_per_m": 0.6, "outer_atoms_move_out_from_slab_middle_A": {"H": {"least": 0.07, "greatest": 0.24}, "Mg": -0.32}}, "ground_state": {"method": "r²SCAN", "program": "dft", "energy_above_hull_meV_per_atom": 0, "magnetic_order": "none"}, "run_times": {"this_property": ["The learned potential PET-OMat, first guess at the structure, which DFT may not use (40 atoms): 8 s on 4 vCPUs (Intel Xeon).", "The learned potential PET-OMat, screening and relaxations of candidate slabs, 4 runs: from 3.9 min (at most 128 atoms, 1 face) to 10 min (at most 200 atoms, 5 faces) on 16 vCPUs (AMD EPYC), summing to 29 min.", "r²SCAN relaxation in a fixed cell, 6 runs (cell with vacuum): from 26 s (120 atoms, 4 k-points, 6 steps) to 1.8 min (200 atoms, 4 k-points, 7 steps) on 16 vCPUs (AMD EPYC), summing to 5.4 min.", "r²SCAN single point, 10 runs: from 11 s (80 atoms, 6 k-points, cell with vacuum) to 80 s (200 atoms, 10 k-points, cell with vacuum) on 16 vCPUs (AMD EPYC), summing to 5.2 min.", "r²SCAN single point, 2 runs (40 atoms): 25 s (60 k-points) and 27 s (70 k-points) on 4 vCPUs (AMD EPYC).", "r²SCAN single point with band energies, 3 runs (cell with vacuum): from 1.7 min (200 atoms, 10 k-points, bands at 13 k-points) to 2.8 min (200 atoms, 10 k-points, bands at 14 k-points) on 16 vCPUs (AMD EPYC), summing to 6.2 min.", "r²SCAN single point with band energies, 2 runs (40 atoms, bands at 1 k-point): 7 s (16 k-points) and 12 s (50 k-points) on 4 vCPUs (AMD EPYC).", "HSE06 single point with band energies (40 atoms, 16 k-points, bands at 1 k-point): 12 s on 16 vCPUs (AMD EPYC).", "HSE06 single point, 3 runs (cell with vacuum): from 59 s (80 atoms, 6 k-points) to 1.8 min (120 atoms, 3 k-points) on 16 vCPUs (AMD EPYC), summing to 3.9 min.", "Together these used 13 vCPU-hours.", "These runs were for 3 cuts of its faces together."]}}